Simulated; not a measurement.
{"formula": "ZrFeAl5", "space_group": "P4/mmm", "property": "Bader charges", "method": {"name": "r²SCAN, with Bader's analysis of the density", "program": "our DFT code", "known_error": "In our tests on over 100 crystals, our DFT code's and VASP's mean charges of an element differed by 0.01 e in the median, and by about 0.3 e at most, in perchlorates, where our DFT code's match a calculation with all the electrons."}, "notes": ["Sites are numbered by element in the order of the structure's list, and are given only where an element's atoms differ by 0.05 e or more.", "A Bader charge is not an oxidation state: in a salt it's usually smaller, and in an alloy it also counts how the atoms share the space.", "Our own script averages the atoms' charges, and gives any maximum of the density on a bond between two like atoms of a non-metal or metalloid to those atoms.", "Electrons between the atoms, as in an electride, count as an atom's unless the density has a maximum there.", "The remaining notes are on the crystal's structure and ground state.", "r²SCAN puts the magnetic metals Cr, Fe and Co too low in energy beside many of their compounds, so one that has been made can seem unstable, most of all where that element is among its competing phases.", "r²SCAN can give a metal moments that are too large, or that the real one lacks, and can choose the wrong order."], "structure": {"cell": {"a": 4.101, "c": 6.743}, "sites": [["Zr", "1a", 0, 0, 0], ["Fe", "1b", 0, 0, 0.5], ["Al", "1c", 0.5, 0.5, 0], ["Al", "4i", 0, 0.5, 0.3072]], "relaxed_in": "r²SCAN", "starting_structure": "a calculated one from the Open Quantum Materials Database"}, "values": {"mean_charges_e": {"Zr": 0.99, "Fe": -3.9, "Al": 0.58}, "charges_of_unlike_sites_e": {"Al1": -0.56, "Al2": 0.87}, "mean_basin_volumes_Å3": {"Zr": 16.0, "Fe": 29.8, "Al": 13.5}}, "ground_state": {"method": "r²SCAN", "program": "our DFT code", "energy_above_hull_meV_per_atom": 21, "magnetic_order": "antiferromagnetic"}, "run_times": {"this_property": ["Our DFT code, r²SCAN single point with Bader charges (14 atoms, 392 k-points, spin-polarised): 34 s on 16 vCPUs (AMD EPYC)."]}}